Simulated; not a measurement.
{"formula": "RbLiMnSe2", "space_group": "I-4m2", "property": "altermagnetism and spin splitting", "method": {"name": "r²SCAN+rVV10", "program": "dft", "known_error": "Its classing of a given order agreed with a second analysis for all 137 antiferromagnets in our tests, so it is as sure as the calculated order and structure."}, "notes": ["In the calculated order, spins are opposed in all of the Mn–Mn pairs at 4.21 Å and in none at 5.95 Å. The real crystal's pattern can be another.", "The remaining notes are on the crystal's structure and ground state.", "Without a U, the gap in r²SCAN+rVV10 of a compound with moments on an open d shell can be several times too narrow.", "r²SCAN+rVV10 can choose the wrong magnetic order, or give one to a crystal that really has none."], "structure": {"cell": {"a": 4.207, "c": 13.938}, "sites": [["Rb", "2a", 0, 0, 0], ["Li", "2c", 0, 0.5, 0.25], ["Mn", "2d", 0, 0.5, 0.75], ["Se", "4e", 0, 0, 0.3521]], "relaxed_in": "r²SCAN+rVV10", "starting_structure": "a calculated one, made by putting other elements into a structure from the Materials Project or the Crystallography Open Database and relaxing it with the learned potential PET-OMat"}, "values": {"is_altermagnet": false, "largest_spin_moment_within_a_sphere_μB": 4.18}, "ground_state": {"method": "r²SCAN+rVV10", "program": "dft", "energy_above_hull_meV_per_atom": 0, "magnetic_order": "antiferromagnetic"}, "notes_on_the_results": {"notes": ["It isn't an altermagnet, since a translation takes one spin's atoms to the other's, which makes the two spins' bands the same at every k-point. None of the orders that were searched is one."]}}